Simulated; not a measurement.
{"formula": "Nb5AlSb2", "space_group": "I4/mcm", "property": "Mössbauer parameters", "of": {"nucleus": "121Sb"}, "method": {"name": "r²SCAN", "program": "dft", "known_error": "In our tests its isomer shifts missed 16 measured ones by 0.5 mm/s on average, and its quadrupole couplings missed 83 measured ones of various elements, three of them Sb's, by 10% in the median."}, "notes": ["The parameters are for atoms at rest. Velocities are for the γ ray of 37.13 keV. The coupling is eQVzz, for the ground level's tabulated quadrupole moment Q of −543 mb (Stone, IAEA, INDC(NDS)-0833, 2021).", "The isomer shift is against InSb, from the density at the nucleus by a straight line that is fitted to the measured shifts of 16 sites. In our tests that line put InSb itself at +0.47 mm/s, and not at zero. How well it ranks similar crystals hasn't been tested.", "Spin–orbit coupling is left out, which can move the gradients at and beside Sb. In our tests it moved some heavy elements' by next to nothing, and Bi's in Bi₂Se₃ by over half."], "structure": {"cell": {"a": 10.597, "c": 5.237}, "sites": [["Nb", "4b", 0, 0.5, 0.25], ["Nb", "16k", 0.0726, 0.2203, 0], ["Al", "4a", 0, 0, 0.25], ["Sb", "8h", 0.1683, 0.6683, 0]], "relaxed_in": "r²SCAN", "starting_structure": "a guess, made by putting other elements into another crystal's structure, and relaxing or resizing it with learned potentials"}, "values": {"sites": {"Sb": {"isomer_shift_mm_per_s": 2.64, "quadrupole_coupling_mm_per_s": -6.44, "Vzz_1e21_V_per_m2": 14.7, "asymmetry": 0.38, "Vzz_axis": "along c"}}}, "ground_state": {"method": "r²SCAN", "program": "dft", "energy_above_hull_meV_per_atom": 15, "magnetic_order": "none"}, "notes_on_the_results": {"notes": ["By Löwdin's projections, Sb's valence shell holds 1.37 s and 3.47 p electrons, of which the p orbital along the axis of Vzz holds 1.11 electrons, and the two across it 1.18 each on average. These counts move charge from anions to cations, so they compare only between sites with like neighbours, and to about 0.03 electron. In our tests an imbalance of under 0.2 electron followed the gradient poorly. In a few test crystals an s electron was worth about −19 mm/s of shift, and a p electron +1."]}, "run_times": {"this_property": ["r²SCAN single point with electric field gradients (16 atoms, 648 k-points): 14 s on 16 vCPUs (AMD EPYC).", "r²SCAN single point with electric field gradients (16 atoms, 320 k-points): 26 s on 4 vCPUs (AMD EPYC).", "r²SCAN single point (16 atoms, 320 k-points): 42 s on 4 vCPUs (AMD EPYC).", "Together these used 8.3 vCPU-minutes."]}}